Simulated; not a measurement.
{"formula": "Ce2GdPt3Pb3", "space_group": "Amm2", "property": "plasma frequency and Fermi velocity", "method": {"name": "r²SCAN", "program": "The DFT code and BoltzTraP2 26.3.1", "known_error": "In our tests on 28 metals, its plasma frequencies missed the measured ones by 13% in the median and were mostly too high, most of all in the magnets Fe and FeSn, at 1.7 and 2.6 times the measured."}, "notes": ["BoltzTraP2 interpolated the bands from 176 irreducible k-points. The sums over the Fermi surface are at 300 K, without spin–orbit coupling. The plasma frequency is Drude's, unscreened. All electrons are taken to have one mean free path λ, which isn't calculated. Correlations that make electrons heavier are left out.", "These are the figures of the magnetic order that is given, and can change much with that order.", "Where Ce's 4f states lie at the Fermi level, their correlation can make the real velocity and plasma frequency far lower.", "The remaining notes are on the crystal's structure and ground state.", "r²SCAN leaves the 4f electron of trivalent Ce at the Fermi level, which can make an insulator a metal. A partly filled 4f shell has several states in r²SCAN, and a calculation can end in one that is up to 0.1 eV per atom above the lowest.", "r²SCAN can give a metal moments that are too large, or that the real one lacks, and can choose the wrong order."], "caution": "The crystal's structure or ground state is in some doubt; see the notes after the results.", "values": {"plasma_frequency_eV": 2.21, "rms_fermi_velocity_1e5_m_per_s": 3.43, "resistivity_times_mean_free_path_1e-16_ohm_m2": 37.0, "lowest_plasma_frequency_eV": 1.68, "highest_plasma_frequency_eV": 2.94, "resistivity_times_mean_free_path_along_best_axis_1e-16_ohm_m2": 21.2, "resistivity_times_mean_free_path_along_worst_axis_1e-16_ohm_m2": 62.8, "spin_polarisation_of_current_percent": -1}, "structure": {"cell": {"a": 4.141, "b": 13.409, "c": 7.753}, "sites": [["Ce", "4d", 0, 0.2048, 0], ["Gd", "2a", 0, 0, 0.3884], ["Pt", "2a", 0, 0, 0.7909], ["Pt", "4e", 0.5, 0.1647, 0.2951], ["Pb", "2b", 0.5, 0, 0.0529], ["Pb", "4e", 0.5, 0.128, 0.665]], "relaxed_in": "r²SCAN", "starting_structure": "a calculated one from the Open Quantum Materials Database"}, "ground_state": {"method": "r²SCAN", "program": "dft", "energy_above_hull_meV_per_atom": 4, "magnetic_order": "ferromagnetic", "kind_of_order_is_decided_in_this_method": false}, "notes_on_the_results": {"notes": ["The plasma frequency is 2.94 eV along a, 1.80 along c and 1.68 along b, with a root mean square of 2.21.", "The resistivity times λ is 21.2 × 10⁻¹⁶ Ω m² along a, 56.0 along c and 62.8 along b, with a harmonic mean of 37.0.", "The mean plasma frequency is 1.56 eV for the majority spin and 1.57 eV for the minority spin, which add in squares. In these sums the two spins have 0.24 and 0.14 states per eV and atom, with root-mean-square velocities of 3.05 and 3.99 × 10⁵ m/s. With one relaxation time, the current's spin polarisation is 1%, in favour of the minority spin.", "The remaining notes are on the crystal's structure and ground state.", "The magnetic order is undecided, since the lowest states are too close to rank with confidence."]}, "run_times": {"this_property": ["r²SCAN single point with band energies, 11 runs (9 atoms, 480 k-points, spin-polarised): from 2.9 min (bands at 73 k-points) to 8.6 min (bands at 176 k-points) on 16 vCPUs (AMD EPYC), summing to 54 min.", "BoltzTraP2, band interpolation and Boltzmann transport, 2 runs (9 atoms, 16 bands): 4 s (73 irreducible k-points) and 4 s (176 irreducible k-points) on 4 vCPUs (AMD EPYC).", "Together these used 15 vCPU-hours."]}}